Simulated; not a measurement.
{"formula": "C5H9Al3FN2O12P3", "space_group": "P-1", "property": "spin–orbit splittings at the band edges", "method": {"name": "r²SCAN with spin–orbit coupling", "program": "dft", "known_error": "In our tests on 11 semiconductors with no atom heavier than tellurium, r²SCAN's split-off energies were typically 5% under the measured ones (in Carrier and Wei, arXiv:cond-mat/0403409), while its gaps are usually too narrow, and its spin splittings have had only one test against measurement (Sakano et al., arXiv:1205.3005)."}, "notes": ["The bands, and so the gap, were made self-consistent with spin–orbit coupling, with no atom moved.", "The crystal has an inversion, which with time reversal keeps every level twofold, so no band's spins are split.", "Coordinates of k are in the reciprocal axes of the conventional cell.", "The remaining notes are on the crystal's structure and ground state.", "The gap in r²SCAN+rVV10 is typically 20 to 30% too narrow, by our tests."], "values": {"r²SCAN_gap_without_the_coupling_eV": 4.92, "r²SCAN_gap_with_the_coupling_eV": 4.92, "valence_top_at": "zone-boundary point k = (0.5, 0, 0)", "conduction_bottom_at": "zone-boundary point k = (0.5, 0.5, 0.5)", "valence_spin_splitting_meV": 0, "valence_spin_splitting_coefficient_α_eV_Å": 0, "conduction_spin_splitting_meV": 0, "conduction_spin_splitting_coefficient_α_eV_Å": 0}, "structure": {"cell": {"a": 9.012, "b": 9.198, "c": 9.282, "alpha": 75.03, "beta": 87.31, "gamma": 90.09}, "sites": [["N", "2i", 0.1117, 0.0548, 0.2994], ["N", "2i", 0.1201, 0.2034, 0.4454], ["H", "2i", 0.0383, 0.6755, 0.4645], ["H", "2i", 0.0659, 0.7919, 0.6943], ["H", "2i", 0.0619, 0.0185, 0.8071], ["H", "2i", 0.0973, 0.8637, 0.2213], ["H", "2i", 0.1059, 0.0361, 0.0804], ["H", "2i", 0.123, 0.4298, 0.4481], ["H", "2i", 0.134, 0.2982, 0.6247], ["H", "2i", 0.3204, 0.9459, 0.3498], ["H", "2i", 0.3278, 0.1321, 0.543], ["Al", "2i", 0.1613, 0.6202, 0.0742], ["Al", "2i", 0.3886, 0.6146, 0.6562], ["Al", "2i", 0.4318, 0.1327, 0.913], ["C", "2i", 0.0392, 0.1623, 0.3452], ["C", "2i", 0.059, 0.979, 0.1908], ["C", "2i", 0.0819, 0.3219, 0.5179], ["C", "2i", 0.2429, 0.0275, 0.3712], ["C", "2i", 0.2481, 0.1207, 0.4634], ["P", "2i", 0.1899, 0.3799, 0.9092], ["P", "2i", 0.3572, 0.8326, 0.8505], ["P", "2i", 0.3802, 0.6248, 0.3273], ["O", "2i", 0.0255, 0.3696, 0.8765], ["O", "2i", 0.2014, 0.4428, 0.047], ["O", "2i", 0.2011, 0.7633, 0.9124], ["O", "2i", 0.2455, 0.6445, 0.2304], ["O", "2i", 0.2632, 0.4916, 0.7729], ["O", "2i", 0.2557, 0.2256, 0.9342], ["O", "2i", 0.32, 0.6475, 0.4778], ["O", "2i", 0.3478, 0.0032, 0.8105], ["O", "2i", 0.3913, 0.7845, 0.7044], ["O", "2i", 0.4347, 0.4619, 0.3505], ["O", "2i", 0.4699, 0.7659, 0.966], ["O", "2i", 0.5044, 0.7364, 0.2642], ["F", "2i", 0.3927, 0.9795, 0.0858]], "relaxed_in": "r²SCAN+rVV10", "starting_structure": "a measured one from the Crystallography Open Database"}, "ground_state": {"method": "r²SCAN+rVV10", "program": "dft", "energy_above_hull_meV_per_atom": 91, "magnetic_order": "none"}, "notes_on_the_results": {"notes": ["Without the coupling, neither edge is a threefold level that lies clear of the other bands, so no split-off energy is given."]}, "run_times": {"this_property": ["r²SCAN single point, 2 runs (70 atoms): 14 s (18 k-points) and 31 s (60 k-points) on 16 vCPUs (AMD EPYC).", "r²SCAN single point with band energies, 3 runs (70 atoms, 18 k-points): from 19 s (bands at 15 k-points) to 41 s (bands at 68 k-points) on 16 vCPUs (AMD EPYC), summing to 98 s.", "r²SCAN+SOC single point with band energies (70 atoms, 18 k-points, with a search for the band edges over many further k-points): 49 s on 16 vCPUs (AMD EPYC).", "Together these used 51 vCPU-minutes."]}}